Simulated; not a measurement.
{"formula": "Cs4Ga2Se5", "space_group": "P-1", "property": "lattice thermal conductivity", "of": {"temperature_K": 300}, "method": {"name": "the phonons' Boltzmann equation with three-phonon, four-phonon and isotope scattering, and wave-like tunnelling between branches, on forces from r²SCAN+rVV10", "program": "The DFT code, phono3py 4.13 and FourPhonon 1.3, with our own scripts for the force constants", "known_error": "In our test of r²SCAN near 300 K on 7 crystals with such strongly damped phonons, it was typically a factor of 1.4 from the measured value, and mostly too low."}, "notes": ["The conductivity is a mean over directions, for the perfect lattice as it is at 0 K, whether or not that survives to this temperature.", "The force constants were fitted to the forces in 142 randomly displaced supercells, with Born charges found by perturbation theory with r²SCAN.", "The strongest bonds set the cubic forces' share, which says little of a loosely held atom.", "The carriers' medians are weighted by the heat that each mode carries, and that of the free path needn't be the product of the other two. These medians follow whichever modes still carry the heat, so more scattering can raise them.", "The carriers' speed along a direction is only its part that way, and the figures that name no direction are of the mean.", "Branches are counted from the lowest at each wavevector.", "The phonons' mesh has 315 wavevectors, and a listed mode's share of the heat is that of all its equivalent wavevectors together. The modes nearest Γ also stand for the longer waves that the mesh misses, so their shares, and those of the lowest frequencies, depend on the mesh.", "Tunnelling between branches is in the conductivity, and is left out of the shares of the heat and of the medians.", "An element's sites are numbered in the order in which the structure lists them.", "Wavevectors q are in the reciprocal axes of the conventional cell.", "The remaining notes are on the crystal's structure and ground state.", "The gap in r²SCAN+rVV10 is typically 20 to 30% too narrow, by our tests."], "caution": "Some of these results are doubtful; see the notes after them.", "values": {"conductivity_W_per_m_K": 0.37, "conductivity_by_axis_W_per_m_K": {"a": 0.28, "b": 0.46, "c": 0.39}, "principal_conductivities_W_per_m_K": [0.22, 0.41, 0.49], "isotopically_pure_conductivity_W_per_m_K": 0.37, "conductivity_in_100_nm_grains_W_per_m_K": 0.33, "conductivity_by_axis_within_one_100_nm_grain_W_per_m_K": {"a": 0.25, "b": 0.4, "c": 0.35}, "frequency_below_which_heat_is_carried_in_100_nm_grains_cm-1": {"50%": 19, "90%": 72}, "percent_of_heat_by_the_lowest_three_branches_in_100_nm_grains": 62, "lattice_thermal_diffusivity_mm2_per_s": 0.33, "isochoric_heat_capacity_MJ_per_m3_K": 1.13, "heat_carriers": {"median_free_path_nm": 11, "median_speed_km_per_s": 1.4, "median_lifetime_ps": 7.0, "percent_of_heat_capacity_that_carries_half_the_heat": 0.51}, "heat_carriers_along_the_best_direction": {"median_speed_km_per_s": 1.0, "median_lifetime_ps": 6.7, "percent_of_heat_capacity_that_carries_half_the_heat": 0.38}, "heat_carriers_along_the_worst_direction": {"median_speed_km_per_s": 0.76, "median_lifetime_ps": 7.7, "percent_of_heat_capacity_that_carries_half_the_heat": 0.31}, "frequency_below_which_heat_is_carried_cm-1": {"50%": 17, "90%": 65}, "percent_of_heat_by_frequency_cm-1": {"0 to 20": 60, "20 to 40": 22, "40 to 60": 6, "60 to 80": 4, "80 to 100": 1, "100 to 120": 1, "120 to 140": 0, "140 to 160": 0, "over 160": 5}, "percent_of_heat_by_branch": {"1": 20, "2": 31, "3": 17, "4": 5, "5": 4, "6": 2, "7 to 66": 20}, "modes_that_carry_the_most_heat": [{"branch": 2, "at": "q = (1/9, 0, 0)", "equivalent_wavevectors": 2, "frequency_cm-1": 6, "speed_km_per_s": 2.4, "lifetime_ps": 37, "percent_of_heat": 4.8}, {"branch": 2, "at": "q = (0, 0, 1/5)", "equivalent_wavevectors": 2, "frequency_cm-1": 10, "speed_km_per_s": 2.1, "lifetime_ps": 26, "percent_of_heat": 3.4}, {"branch": 2, "at": "q = (0, 1/7, 0)", "equivalent_wavevectors": 2, "frequency_cm-1": 9, "speed_km_per_s": 2.1, "lifetime_ps": 28, "percent_of_heat": 3.0}, {"branch": 3, "at": "q = (0, 0, 1/5)", "equivalent_wavevectors": 2, "frequency_cm-1": 16, "speed_km_per_s": 2.6, "lifetime_ps": 12, "percent_of_heat": 2.5}, {"branch": 3, "at": "q = (1/9, 0, 0)", "equivalent_wavevectors": 2, "frequency_cm-1": 10, "speed_km_per_s": 2.4, "lifetime_ps": 15, "percent_of_heat": 2.0}, {"branch": 3, "at": "q = (0, 1/7, 0)", "equivalent_wavevectors": 2, "frequency_cm-1": 14, "speed_km_per_s": 2.8, "lifetime_ps": 9.8, "percent_of_heat": 1.9}, {"branch": 3, "at": "q = (1/9, 1/7, 0)", "equivalent_wavevectors": 2, "frequency_cm-1": 19, "speed_km_per_s": 2.9, "lifetime_ps": 9.7, "percent_of_heat": 1.8}, {"branch": 3, "at": "q = (0, 1/7, 1/5)", "equivalent_wavevectors": 2, "frequency_cm-1": 21, "speed_km_per_s": 2.4, "lifetime_ps": 11, "percent_of_heat": 1.7}], "heat_capacity_weighted_anharmonic_linewidth_percent_of_frequency": 5.3, "cubic_forces_at_classical_thermal_displacements_percent_of_harmonic": 24, "four_phonon_percent_of_heat_carrying_phonons_scattering": 15, "tunnelling_percent_of_conductivity": 37}, "structure": {"cell": {"a": 7.726, "b": 9.436, "c": 11.179, "alpha": 75.84, "beta": 87.34, "gamma": 80.62}, "sites": [["Cs", "2i", 0.0375, 0.1155, 0.2459], ["Cs", "2i", 0.2127, 0.5763, 0.3683], ["Cs", "2i", 0.4194, 0.8249, 0.5885], ["Cs", "2i", 0.4176, 0.7918, 0.9981], ["Ga", "2i", 0.0947, 0.4127, 0.9015], ["Ga", "2i", 0.2723, 0.2186, 0.7088], ["Se", "2i", 0.092, 0.1602, 0.9003], ["Se", "2i", 0.1382, 0.1922, 0.5315], ["Se", "2i", 0.2034, 0.4543, 0.0885], ["Se", "2i", 0.2687, 0.4837, 0.7191], ["Se", "2i", 0.4422, 0.9166, 0.2623]], "relaxed_in": "r²SCAN+rVV10", "starting_structure": "a measured one from the Crystallography Open Database"}, "ground_state": {"method": "r²SCAN+rVV10", "program": "dft", "energy_above_hull_meV_per_atom": 3, "magnetic_order": "none"}, "notes_on_the_results": {"notes": ["The direction of the lowest principal value lies 34° from the normal to b and c.", "The conductivity would be 12% higher without four-phonon scattering, and unchanged in the relaxation-time approximation.", "Our own correction for the longest sound waves, which phono3py's mesh samples poorly, gives 11% of the conductivity.", "The grains' walls are taken to scatter every phonon. The conductivity in grains includes 0.14 W/(m K) of tunnelling, which was calculated again with the walls' scattering added to the modes' widths. The values by axis within one grain include tunnelling.", "Tunnelling isn't calculated again for the mean values without four-phonon scattering and with one isotope of each element, but is held at 0.14 W/(m K).", "By the fitted force constants, the lowest optical mode at Γ is 22 cm⁻¹, with 60% of its kinetic energy on Cs (36% on Cs3 and 15% on Cs4) and 33% on Se (11% on Se3); and the lowest mode of the waves that double the cell, at q = (1/2, 1/2, 0), is 9 cm⁻¹, with 74% of its kinetic energy on Cs (49% on Cs3 and 15% on Cs4) and 23% on Se (13% on Se5). Under 40 cm⁻¹ the fit can be off by tens of cm⁻¹, and can hide a weak instability. A mode can be low because its atoms are heavy, so these shares needn't show which atom is held most loosely.", "At 300 K its phonons are strongly damped. Heat then also shifts their frequencies, which is left out, and can change the value by a third or more.", "In its harmonic spectrum, by frozen waves, a mode at Γ or on the zone's boundary is too soft, beside the calculation's noise, to be sure of its frequency or that it's real."]}, "run_times": {"this_property": ["Drawing of randomly displaced supercells: 3 s on 4 vCPUs (AMD EPYC).", "r²SCAN+rVV10 single point, 146 runs: from 21 s (110 atoms, 2 k-points) to 3.3 min (110 atoms, 2×2×2 k-mesh) on 16 vCPUs, summing to 2.4 h.", "r²SCAN DFPT permittivity and Born charges with their ground state (22 atoms, 24 k-points, further k-points of its own for the field's response): 5 s on one H100 GPU.", "phono3py and FourPhonon, phonon Boltzmann transport with three-phonon scattering and randomly sampled four-phonon processes, after a fit of force constants to given forces (22 atoms, 315 three-phonon q-points): 14 min on 16 vCPUs (Intel Xeon).", "Together these used 42 vCPU-hours and 5 s of an H100."]}}